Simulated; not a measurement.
{"formula": "ZnBeTe2", "space_group": "Pmn2_1", "property": "point defect", "of": {"defect": "Ho on Zn's site"}, "method": {"name": "r²SCAN+rVV10 supercell at one k-point, searched from several starting structures in PBEsol, corrected for its size, and set against HSE06's band edges, with the 4f electrons of Ho held in the core, as many as Ho³⁺ has", "program": "VASP 6.6.1, with our DFT code for the band edges and the permittivity, and pydefect 0.10.1 for the correction", "known_error": "This sort of defect wasn't checked systematically, but donors' levels deeper than 0.1 eV were 0.4 eV from measured ones on average, and anion vacancies' 0.6 eV; any level at which the 4f shell of Ho gains or loses an electron is missing, and so is any charge that needs one; formation energies were 0.5 eV off for Schottky and Frenkel pairs, nearly all in halides, and a like calculation of neutral oxygen vacancies was 0.8 eV off."}, "notes": ["Charges from +1 to −3 were calculated, in a supercell of 48 atoms whose images lie 9.9 Å apart. There, at one mean-value k-point, away from Γ, VASP relaxed 22 defect structures with PBEsol, and then, with r²SCAN+rVV10, the best at each charge that the defect held. A relaxation stops, often at its first step in the second functional, once it is predicted to gain under 4 meV more in the first or 8 meV in the second, and that gain is counted. One that runs out of steps may have up to 50 meV left. The size correction (after Kumagai and Oba) uses a static permittivity of 9.0 to 9.3 by axis.", "The 4f electrons of Ho are held in the core, so any band edge, level or trapping that they would bring is left out.", "This Ho has its usual valence at a charge of +1, so at −1 the last electrons may be trapped on the host's atoms beside it. Only the nearest neighbours are listed, so longer bonds may be left out. HSE06 often makes so wide a gap too narrow, by a few tenths of an eV or, in the widest, by over 2 eV, so levels may lie further from one edge or both than is given, and one just inside the true gap may be missed. The edges' error also passes into the formation energies of charged states, and of those with a shallow or localised carrier.", "The remaining notes are on the crystal's structure and ground state.", "The gap in r²SCAN+rVV10 is typically 20 to 30% too narrow, by our tests.", "With spin–orbit coupling a gap in r²SCAN+rVV10 is usually too narrow, so it needn't be nearer the real one than the gap without."], "caution": "Some of these results are doubtful; see the notes after them.", "values": {"host_band_gap_eV": 2.57, "stable_charges": [1, -1], "transition_levels": [{"charges": "+1/-1", "above_valence_band_eV": 1.71, "below_conduction_band_eV": 0.86}], "formation_energy_with_fermi_level_at_valence_band_top_eV": {"+1": 1.06, "0": 3.1, "-1": 4.48, "-2": 7.07}, "formation_energy_with_fermi_level_in_mid_gap_eV": 2.35, "growth_for_these_energies": {"favours_the_defect": "most", "chemical_potentials_from_elements_at_0_K_eV": {"Ho": -2.78, "Zn": -0.15}, "in_equilibrium_with": ["the phases into which the crystal would decompose, in its place", "solid BeTe from the Materials Project", "solid ZnTe from the Materials Project", "solid HoBe₁₃ from the Materials Project", "solid Ho₂Te₃ from the Materials Project"]}}, "structure": {"cell": {"a": 4.121, "b": 7.19, "c": 6.796}, "sites": [["Zn", "2a", 0, 0.0901, 0], ["Be", "2a", 0, 0.4222, 0.4972], ["Te", "2a", 0, 0.1013, 0.3837], ["Te", "2a", 0, 0.4316, 0.8623]], "relaxed_in": "r²SCAN+rVV10", "starting_structure": "a calculated one from the Alexandria database"}, "ground_state": {"method": "r²SCAN+rVV10", "program": "our DFT code", "energy_above_hull_meV_per_atom": 24, "magnetic_order": "none"}, "notes_on_the_results": {"notes": ["Aligned by the mean electrostatic potential, HSE06's valence-band top lies 0.27 eV below r²SCAN+rVV10's, and its conduction-band bottom 0.21 eV above r²SCAN+rVV10's, whose gap is 2.10 eV with the supercell's settings. These values leave out spin–orbit coupling, which narrows the ground state's gap by 0.25 eV. Unless it is said below, a deep level stays put while those edges move, so its depth changes by that edge's shift.", "The level (+1/−1) takes more than one electron at once (negative U), and there the charge 0 lies 0.32 eV higher.", "At a charge of +1, it has 5 Te at 2.81 to 3.21 Å, where Zn had 4 Te at 2.60 to 2.63 Å, and lies 0.8 Å off the site. At a charge of −1, it has 1 Zn at 2.86 Å, 5 Te at 2.86 to 3.49 Å and 1 Be at 3.13 Å, where Zn had 4 Te at 2.60 to 2.63 Å, and lies 0.6 Å off the site, and one Zn atom has moved 1.4 Å towards the defect's site.", "These energies put the crystal 24 meV per atom above its competing phases of other formulas, which is within the functional's error, so it is taken as level with them, which narrows the chemical potentials' range or fixes them.", "At a charge of −1 the defect can capture a hole from the valence-band top, which frees 1.38 eV. Its luminescence isn't settled, since the defect has no clear centre, which the size correction needs for a change of charge with the atoms held, so these numbers are only for information. The atoms then move, by 6.6 amu^½ Å in mass-weighted distance, and give 0.85 eV to phonons, so the emission peaks at 0.54 eV. Of that relaxation, 0.19 eV is the correction for the cell's size, mostly for the ions' polarisation beyond it. The motion and its forces are only those within the cell. By the forces that set off that motion, the phonons' mean energy is 23 meV, and so the Huang–Rhys factor is 37. That makes the band 0.33 eV wide at half its height in the cold, and 0.51 eV at 300 K. The two states' parabolas cross 0.09 eV up, which is the classical barrier to capture without light. Any error in HSE06's gap passes into these energies. This capture is at the level (0/−1), 1.38 eV above the valence-band top and 1.19 eV below the conduction-band bottom. That isn't among the levels above, since the state at a charge of 0 misses being stable by 0.32 eV where it comes nearest. In that state, with one unpaired electron and 58% of the atoms' spin on one Ho and one Zn, it has 4 Te at 2.85 to 2.98 Å and 1 Zn at 3.10 Å, where Zn had 4 Te at 2.60 to 2.63 Å, and lies 0.5 Å off the site, and one Zn atom has moved 0.9 Å towards the defect's site. Stiff modes rule the phonons' mean energy, so the Huang–Rhys factor is a lower bound. This isn't the light of a transition within Ho's own d or f shells, which wasn't calculated. In our tests in GaN, this method's emission peaks were 0.15 to 0.9 eV too low.", "Where this defect's charge is −1, −2 or −3, an atom has left its site, or a carrier lies some way off, so the defect has no clear centre. The size correction's point charge is then put at whichever of several places, among the defect's parts, makes the correction largest. One point charge describes so extended a defect only roughly, so those energies and their levels are less sure.", "These numbers aren't settled, and are only for information. With the Fermi level at the valence-band top, the formation energy came out at 10.57 eV at a charge of −3."]}, "run_times": {"this_property": ["Our DFT code, r²SCAN single point, 2 runs (8 atoms): 4 s (54 k-points) and 10 s (180 k-points) on 4 vCPUs (AMD EPYC).", "Our DFT code, r²SCAN single point with band energies, 4 runs (8 atoms, 54 k-points): from 6 s (bands at 7 k-points) to 14 s (bands at 78 k-points) on 4 vCPUs (AMD EPYC), summing to 34 s.", "Our DFT code, HSE06 single point with band energies (8 atoms, 54 k-points, bands at 3 k-points): 48 s on 16 vCPUs (AMD EPYC).", "Our DFT code, r²SCAN single point with band energies (8 atoms, 108 k-points, bands at 4 k-points): 16 s on 4 vCPUs (AMD EPYC).", "Our DFT code, r²SCAN DFPT Γ-point phonons, permittivity and Born charges with their ground state (8 atoms, 72 k-points, further k-points of its own for the field's response): 38 s on 16 vCPUs (AMD EPYC).", "pydefect, finite-size charge corrections, 25 runs: 2 to 3 s each on 4 vCPUs, summing to 54 s.", "Its runs, timed or not, include those on the perfect crystal, and any on an element, but not those behind its hull of competing phases."]}}